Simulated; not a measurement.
{"formula": "LaAl", "space_group": "Cmcm", "property": "surface energy and work function", "of": {"face": "(1 1 0)", "terminations": ["La, with La at 0.17 Å beneath it as cut", "Al, with La at 0.85 Å beneath it as cut"]}, "method": {"name": "r²SCAN on a slab", "program": "dft", "known_error": "In our r²SCAN tests, work functions were 0.2 eV too low on average and up to 0.7 (37 faces of 16 crystals), and five elements' mean surface energies within 21% of measurement; compounds' are untested."}, "notes": ["The surface stress is rough: in our test on one face of a metal, it went from 0.8 to 1.9 N/m with the mesh and the thickness.", "The cut breaks 28.3 La–Al (3.25 to 3.61 Å) and 8.5 La–La (3.35 to 3.84 Å) bonds per nm², for the two new faces together.", "The slab's two sides differ, so its energy and stress are their means, and any pair of numbers is in the order of the terminations.", "The slab is bare and stoichiometric. A learned potential (PET-OMat) chose its cut and starting positions, from which r²SCAN relaxed it, with its middle held. A reconstruction may have been missed, and no other thickness was tried."], "caution": "Some of these results are doubtful; see the notes after them.", "values": {"mean_surface_energy_J_per_m2": 1.11, "work_function_eV": [2.56, 3.43], "mean_tensile_surface_stress_averaged_over_directions_N_per_m": 0.9, "outer_atoms_move_out_from_slab_middle_A": [{"La": -0.17}, {"Al": -0.18}]}, "structure": {"cell": {"a": 9.473, "b": 7.793, "c": 5.756}, "sites": [["La", "8g", 0.1769, 0.3374, 0.25], ["Al", "4a", 0, 0, 0], ["Al", "4c", 0, 0.6989, 0.25]], "relaxed_in": "r²SCAN", "starting_structure": "a calculated one from the Materials Project", "slab": {"atoms": 24, "thickness_A": 18.1, "surface_cell": {"a": 5.76, "b": 6.13, "gamma": 90.0}}}, "ground_state": {"method": "r²SCAN", "program": "dft", "energy_above_hull_meV_per_atom": 0, "magnetic_order": "none"}, "notes_on_the_results": {"notes": ["Those differ slightly, which adds to the error of any difference between the runs, and can by itself fail a check.", "Another cut of this face gives 1.15 J/m², as the mean of its two sides."]}, "run_times": {"this_property": ["The learned potential PET-OMat, first guess at the structure, which DFT may not use (8 atoms): 9 s on 4 vCPUs (Intel Xeon).", "The learned potential PET-OMat, screening and relaxations of candidate slabs, 3 runs (at most 112 atoms): from 37 s (1 face) to 2.8 min (13 faces) on 16 vCPUs (AMD EPYC), summing to 4.5 min.", "r²SCAN relaxation in a fixed cell (24 atoms, 35 k-points, cell with vacuum, 6 steps): 51 s on 4 vCPUs (AMD EPYC 9R45).", "r²SCAN relaxation in a fixed cell, 4 runs (cell with vacuum): from 29 s (24 atoms, 36 k-points, 5 steps) to 2.7 min (48 atoms, 25 k-points, 6 steps) on 16 vCPUs, summing to 5.1 min.", "r²SCAN single point (24 atoms, 70 k-points, cell with vacuum): 2.4 min on 4 vCPUs (Intel Xeon).", "r²SCAN single point, 2 runs: 45 s (8 atoms, 980 k-points) and 4.4 min (48 atoms, 42 k-points, cell with vacuum) on 4 vCPUs (Intel Xeon).", "r²SCAN single point, 7 runs: from 9 s (8 atoms, 972 k-points) to 1.8 min (24 atoms, 90 k-points, cell with vacuum) on 16 vCPUs, summing to 5.3 min.", "Together these used 4.5 vCPU-hours.", "These runs were for 5 cuts of its faces together."]}}